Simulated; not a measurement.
{"formula": "RbKAuSb", "space_group": "Ama2", "property": "orbital make-up of the electronic states", "method": {"name": "r²SCAN+rVV10, with Löwdin's projections of the states", "program": "our DFT code", "known_error": "In our tests on 61 crystals, our DFT code and VASP agreed within 0.05 eV on a centre and 1 point on a share nine times in ten, but another choice of orbitals often changes a share by 10 to 60% of itself, and typically moves a centre by 0.1 eV, or by 0.3 for an early metal's d and 0.7 for a metal's p."}, "notes": ["Our DFT code projects the states on free atoms' orbitals, made orthogonal by Löwdin's method, and our own script averages over energy, so counts and shares are approximate.", "A shell's centre is the mean energy of the middle 80% of its filled states, over all its element's atoms, and its marks are the means around their 10% and 90% points. Its count includes its share of the bonds, so a formally empty shell has one too.", "The shares of the highest filled and the lowest empty state are means over any states that are degenerate with them. Those within 0.3 eV can differ, since a flatter band nearby can outweigh that state.", "These states are calculated without spin–orbit coupling, which would split Au 5d, Rb 4p and Sb 5p.", "The remaining notes are on the crystal's structure and ground state.", "The gap in r²SCAN+rVV10 is typically 20 to 30% too narrow, by our tests."], "caution": "Some of these results are doubtful; see the notes after them.", "values": {"filled_shells": {"Rb 4p": {"electrons_per_atom": 6.0, "centre_eV": -11.98, "lower_mark_eV": -12.1, "upper_mark_eV": -11.9}, "K 3p": {"electrons_per_atom": 6.0, "centre_eV": -14.88, "lower_mark_eV": -14.9, "upper_mark_eV": -14.8}, "Au 5d": {"electrons_per_atom": 9.8, "centre_eV": -3.66, "lower_mark_eV": -4.4, "upper_mark_eV": -2.8}, "Sb 5s": {"electrons_per_atom": 1.7, "centre_eV": -8.45, "lower_mark_eV": -9.3, "upper_mark_eV": -4.7}, "Sb 5p": {"electrons_per_atom": 4.4, "centre_eV": -1.37, "lower_mark_eV": -4.2, "upper_mark_eV": -0.2}}, "shares_within_0.3_eV_of_the_valence_band_top_percent": {"Sb 5p": 76, "Au 5d": 11, "the rest": 13}, "shares_within_0.3_eV_of_the_conduction_band_bottom_percent": {"Sb 5p": 6, "Au 5d": 1, "Sb 5s": 1, "the rest": 92}, "shares_of_the_highest_filled_state_percent": {"Sb 5p": 80, "Au 5d": 11, "the rest": 9}, "shares_of_the_lowest_empty_state_percent": {"Sb 5p": 4, "the rest": 96}}, "structure": {"cell": {"a": 6.635, "b": 7.874, "c": 10.66}, "sites": [["Rb", "4b", 0.25, 0.1708, 0], ["K", "4b", 0.25, 0.1703, 0.3366], ["Au", "4a", 0, 0, 0.677], ["Sb", "4b", 0.25, 0.2631, 0.6676]], "relaxed_in": "r²SCAN+rVV10", "starting_structure": "a calculated one from the Open Quantum Materials Database"}, "ground_state": {"method": "r²SCAN+rVV10", "program": "our DFT code", "energy_above_hull_meV_per_atom": 6, "magnetic_order": "none"}, "notes_on_the_results": {"notes": ["Energies are from the valence-band top, and states are counted down to −12 eV, or −17 for Rb 4p, K 3p, Sb 5s and Sb 5p. A shell may have gaps between its marks, so its centre is a mean and needn't be a level. Weight in a distant band can pull a mark far out, and the centre too.", "The highest energy at which Rb 4p holds most of the states is −11.87 eV, and the next band begins 2.40 eV above that. The highest energy at which K 3p holds most of the states is −14.82 eV, and the next band begins 2.70 eV above that.", "The rest of the states lies in shells that aren't named, such as most elements' outer s, or in no orbital, as between the atoms. At the conduction-band bottom it is so large that the named shells are a poor description. Most metals' empty p shells aren't projected on, so their neighbours' counts and shares take in part of that weight.", "The remaining notes are on the crystal's structure and ground state.", "The crystal lies 6 meV per atom above another structure of this formula, one from OQMD in space group P2_1/m."]}, "run_times": {"this_property": ["Our DFT code, r²SCAN+rVV10 single point with density of states (8 atoms, 4×4×4 k-mesh, 9×9×9 k-mesh for the density of states): 45 s on 16 vCPUs (Intel Xeon)."]}}